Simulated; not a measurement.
{"formula": "Hf3Zn7Al2", "space_group": "R-3m", "property": "magnetic ground state among collinear orders", "method": {"name": "r²SCAN", "program": "dft", "known_error": "On metals with no moment on V to Ni or in an f shell in our tests, it told rightly whether a magnet has a net moment or is an antiferromagnet in 4 of 7, gave moments to 7 of 18 that have no magnetic order, and made weak magnets' moments several times too large. Its competing phases and elements may have used any of our builds. Put on one zero, their energies agreed within 0.13 meV per atom in nine of ten, but about one magnetic run in fifty ended in another state."}, "notes": ["The moments are spins alone, and a site's is that within a sphere whose radius is about 0.4 of its atom's shortest bond.", "A label such as Hf1 counts that element's sites, in the structure's order.", "The values with spin–orbit coupling rest on a further run, with no atom moved and the spins started along c. All the others leave it out.", "The polarisation is averaged over about 0.1 eV."], "caution": "Some of these results are doubtful; see the notes after them.", "structure": {"cell": {"a": 5.167, "c": 24.597}, "sites": [["Hf", "3a", 0, 0, 0], ["Hf", "6c", 0, 0, 0.1417], ["Zn", "3b", 0, 0, 0.5], ["Zn", "18h", 0.163, 0.837, 0.248], ["Al", "6c", 0, 0, 0.3347]], "relaxed_in": "r²SCAN", "starting_structure": "a calculated one from the Alexandria database"}, "values": {"magnetic_order": "ferrimagnetic", "kind_of_order_is_decided_in_this_method": false, "net_moment_μB_per_formula_unit": 0.14, "magnetisation_T": 0.009, "site_moments_μB": {"Hf1": -0.17, "Hf2": 0.13}, "spin_polarisation_at_fermi_level_percent": 13, "with_spin_orbit": {"sizes_of_spin_moments_μB": {"Hf": 0.19}, "net_spin_moment_μB_per_formula_unit": 0.24}, "without_it_on_the_same_k_points": {"sizes_of_spin_moments_μB": {"Hf": 0.2}, "net_spin_moment_μB_per_formula_unit": 0.25}, "list_of_orders": [{"order": "parallel spins on Hf1 with Hf2 opposed", "energy_meV_per_magnetic_atom": 0}, {"order": "no moments", "energy_meV_per_magnetic_atom": 1.4}]}, "ground_state": {"method": "r²SCAN", "program": "dft", "energy_above_hull_meV_per_atom": 71}, "notes_on_the_results": {"notes": ["By their coarse meshes of k-points, the list's energies can be several meV off.", "The magnetic order is undecided, since the lowest states are too close to rank with confidence. The values are for one of them. Spins are parallel out to 3.23 Å, and opposed in all of the Hf1–Hf2 pairs at 3.49 Å. DFT often gives a metal weak moments that the real one lacks, so this one's may not be real.", "This is the lowest state found from six collinear starts. The list's distances and energies, per Hf, are from rougher runs with fewer k-points, on the structure relaxed from parallel spins. With the two compared states relaxed and with the full k-points, the best other state whose large spins aren't parallel lies 1.8 meV per Hf higher."]}}